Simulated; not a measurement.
{"formula": "SnTaSe4", "space_group": "C2/m", "property": "one free layer's structure and bands, and the energy to peel it off the crystal", "method": {"name": "r²SCAN+rVV10", "program": "dft", "known_error": "In our tests its exfoliation energies lay within the wide scatter of measurements for three crystals and 35% under the one measurement for a fourth, and of gapless layers only graphene has been compared, whose work function it put 0.3 eV too low."}, "notes": ["The layer's values leave out spin–orbit coupling.", "The shortest contact between the crystal's layers is Se–Se.", "The layer was relaxed with about 14 Å of vacuum between its images, keeping its symmetry, and wasn't tested for distortions or unstable vibrations. Its cell is converged to about 0.3% by its stress, with any steps made between relaxations in fixed cells.", "The space group and the ground state are the bulk crystal's, as are the sizes of the errors in the later notes, though their warnings about the method hold for the layer too."], "values": {"exfoliation_energy_meV_per_Å2": 19.3, "exfoliation_energy_meV_per_atom": 80, "layer_band_gap_eV": 0.0, "layer_states_at_fermi_level_per_eV_per_atom": 0.52, "layer_work_function_eV": 5.36, "layer_magnetic_order": "none", "layer_thickness_between_outermost_nuclei_Å": 3.09, "layer_strain_when_freed_percent": {"least": -0.4, "greatest": -0.3}, "layer_spacing_in_the_crystal_Å": 6.05, "shortest_contact_between_layers_Å": 3.59}, "structure": {"free_layer": {"layer_group_in_its_standard_setting": "p2/m11", "cell": {"a": 3.667, "b": 6.73, "gamma": 90.0}, "columns": ["element", "x", "y", "height_Å"], "atoms": [["Sn", 0.0, 0.0, 0.0], ["Ta", 0.5, 0.5, 0.0], ["Se", 0.5, 0.1934, -1.545], ["Se", 0.0, 0.6565, -1.53], ["Se", 0.0, 0.3435, 1.53], ["Se", 0.5, 0.8066, 1.545]], "relaxed_in": "r²SCAN+rVV10"}, "bulk_crystal": {"cell": {"a": 13.908, "b": 3.677, "c": 6.754, "beta": 119.54}, "sites": [["Sn", "2a", 0, 0, 0], ["Ta", "2d", 0, 0.5, 0.5], ["Se", "4i", 0.126, 0, 0.472], ["Se", "4i", 0.3728, 0, 0.065]], "relaxed_in": "r²SCAN+rVV10", "starting_structure": "a calculated one from the Alexandria database"}}, "ground_state": {"method": "r²SCAN+rVV10", "program": "dft", "energy_above_hull_meV_per_atom": 43, "magnetic_order": "none"}, "run_times": {"this_property": ["r²SCAN+rVV10 single point, 12 runs (6 atoms): from 19 s (120 k-points, spin-polarised, cell with vacuum) to 30 s (1,320 k-points) on 16 vCPUs (AMD EPYC), summing to 4.8 min.", "r²SCAN+rVV10 single point, 2 runs (6 atoms, cell with vacuum): 18 s (135 k-points) and 23 s (120 k-points) on 4 vCPUs (AMD EPYC).", "r²SCAN+rVV10 relaxation in a fixed cell, 4 runs (6 atoms, 120 k-points, cell with vacuum): from 11 s to 13 s (both of those: 5 steps) on 16 vCPUs (AMD EPYC), summing to 48 s.", "r²SCAN+rVV10 single point with band energies (6 atoms, 135 k-points, bands at 176 k-points, cell with vacuum): 15 s on 16 vCPUs (AMD EPYC).", "Together these used 96 vCPU-minutes."]}}